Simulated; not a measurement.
{"formula": "VMoRh2", "space_group": "Cmmm", "property": "relaxed structure and formation energy", "method": {"name": "r²SCAN", "program": "dft", "known_error": "On alloys and other crystals with few anions or none in our tests, it missed measured formation enthalpies by 0.05 eV per atom and volumes by 1.5% on average. Its competing phases and elements may have used any of our builds. Put on one zero, their energies agreed within 0.13 meV per atom in nine of ten, but about one magnetic run in fifty ended in another state."}, "notes": ["A learned potential took the relaxation's first steps, and DFT finished it. No distortion of lower symmetry was looked for, except any that an order of spins or orbitals brings, so the crystal may be unstable against one.", "The hull is built from a list of measured and predicted phases of these elements, in the same method. Most of those were relaxed by a learned potential and then loosely by DFT, which in a few left the potential's cell as it was.", "In our tests the cohesive energies of 22 transition metals missed by 0.4 eV per atom on average, and a compound carries its elements' errors in proportion.", "The states at the Fermi level are averaged over about 0.1 eV.", "The formation energy is relative to bcc V, bcc Mo and fcc Rh.", "Our list of phases has no other structure of this formula, so none was compared."], "structure": {"cell": {"a": 5.421, "b": 7.586, "c": 2.72}, "sites": [["V", "2a", 0, 0, 0], ["Mo", "2b", 0.5, 0, 0], ["Rh", "4f", 0.25, 0.25, 0.5]], "relaxed_in": "r²SCAN", "before_relaxation": {"source": "a calculated one from the Alexandria database", "space_group": "Cmmm", "cell": {"a": 5.462, "b": 7.66, "c": 2.738}, "sites": [["V", "2a", 0, 0, 0], ["Mo", "2b", 0.5, 0, 0], ["Rh", "4f", 0.25, 0.25, 0.5]]}}, "values": {"formation_energy_eV_per_atom": -0.279, "energy_above_hull_meV_per_atom": 43, "cohesive_energy_eV_per_atom": 5.58, "band_gap_eV": 0.0, "states_at_fermi_level_per_eV_per_atom": 0.8, "unenhanced_sommerfeld_coefficient_mJ_per_K2_per_mol_of_atoms": 1.89, "density_g_per_cm3": 10.47, "volume_Å3_per_atom": 13.98, "magnetic_order": "none", "dimensions_of_bonding": 3, "is_polar": false, "nearest_neighbours_Å": {"Mo–Rh": 2.7, "V–Rh": 2.7}, "neighbours": {"V": "8 Rh at 2.70 Å, 2 Mo at 2.71 Å and 2 V at 2.72 Å [cuboctahedron]", "Mo": "8 Rh at 2.70 Å, 2 V at 2.71 Å and 2 Mo at 2.72 Å [cuboctahedron]", "Rh": "4 V at 2.70 Å, 4 Mo at 2.70 Å and 4 Rh (2 at 2.71 and 2 at 2.72 Å) [cuboctahedron]"}, "lowest_mixture_of_other_formulas": [{"formula": "VRh3", "space_group": "P6_3/mmc", "share_of_atoms": 0.545, "formation_energy_eV_per_atom": -0.424, "structure_is_from": "the Materials Project"}, {"formula": "VMo11", "space_group": "Immm", "share_of_atoms": 0.273, "formation_energy_eV_per_atom": -0.041, "structure_is_by_analogy": true}, {"formula": "VRh", "space_group": "Cmmm", "share_of_atoms": 0.182, "formation_energy_eV_per_atom": -0.442, "structure_is_from": "the Materials Project"}], "energy_above_that_mixture_meV_per_atom": 43}, "notes_on_the_results": {"notes": ["The VRh₃ in the mixture lies 9 meV per atom below a measured form, which is in space group Pm-3m (COD 1523066).", "No lower state came from starting with parallel or opposed spins. The first, coarse run had moments, which died in the relaxation."]}, "run_times": {"relaxation_and_ground_state": ["The learned potential PET-OMat, first guess at the structure, which DFT may not use (4 atoms): 11 s on 4 vCPUs (AMD EPYC).", "r²SCAN single point, 18 runs: from 5 s (4 atoms, 600 k-points, light settings) to 27 s (8 atoms, 330 k-points, spin-polarised, light settings) on 4 vCPUs, summing to 4.0 min.", "r²SCAN relaxation, 3 runs (4 atoms): from 8 s (704 k-points, spin-polarised, 5 steps) to 14 s (3,672 k-points, 4 steps) on 16 vCPUs (AMD EPYC), summing to 32 s.", "r²SCAN single point with band energies (4 atoms, 768 k-points, bands at 553 k-points): 18 s on 4 vCPUs (Intel Xeon).", "Together these used 27 vCPU-minutes."]}}